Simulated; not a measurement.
{"formula": "Ta2Si", "space_group": "I4/mcm", "property": "dilute substitutional solute", "of": {"solute": "Au"}, "method": {"name": "r²SCAN supercell, relaxed in a fixed cell and corrected for its strain", "program": "dft", "known_error": "In pure non-magnetic metals, plain r²SCAN missed 22 measured heats of solution by 0.13 eV on average and up to 0.5, 32 changes of volume by 0.6 Å³ and up to 3.8, with transition metals' the worst, and 18 bindings with a vacancy by 0.07 eV and up to 0.2, and all three heats at saturation were 0.3 to 0.7 eV too high; no compound was checked."}, "notes": ["One atom of Au took the place of one of Si or Ta in a supercell of 48 atoms that repeats every 10.1 Å, and the atoms were relaxed in the fixed cell. Each of two unlike sites was calculated.", "The values leave out spin–orbit coupling."], "structure": {"cell": {"a": 6.169, "c": 5.048}, "sites": [["Ta", "8h", 0.1636, 0.6636, 0], ["Si", "4a", 0, 0, 0.25]], "relaxed_in": "r²SCAN", "starting_structure": "a calculated one from the Materials Project"}, "values": {"replaces": "Si", "heat_of_solution_from_its_element_eV": 0.54, "chemical_potential_of_the_replaced_atom_for_that_heat_from_its_element_eV": -1.64, "heat_of_solution_at_saturation_eV": 0.83, "change_of_volume_Å3_per_solute_atom": 6.8}, "ground_state": {"method": "r²SCAN", "program": "dft", "energy_above_hull_meV_per_atom": 0, "magnetic_order": "none"}, "notes_on_the_results": {"notes": ["Its heat of solution on Si is 0.54 eV, counted from fcc Au (space group Fm-3m). That is for the growth of the host that favours the solute most, with a chemical potential, counted from the element at 0 K, of −1.64 eV for Si, in equilibrium with solid Ta₃Si from the Materials Project. The heat would be 1.86 eV on Ta, in the growth that favours each. So those differences needn't be site preferences. The Au prefers the site of Si to that of Ta by 1.37 eV where the host is grown poorest in Si, and the site of Si to that of Ta by 1.22 eV where it is poorest in Ta. At saturation the heat on Si is 0.83 eV, with chemical potentials, counted from the elements at 0 K, of −0.28 eV for Au and −1.64 eV for Si, in equilibrium with solid Ta₃Si from the Materials Project and solid Ta₃Au₂ (structure by analogy). That heat depends on how stable solid Ta₃Au₂ really is, for which only a predicted structure was used. The higher the heat at saturation, the less dissolves.", "With the Au on Si, relaxing moves the nearest atoms: 2 Si by 0.01 Å inwards; 8 Ta by 0.08 Å outwards. The Au stays on the site, and as nearest neighbours has 2 Si at 2.51 Å and 8 Ta at 2.71 Å. By the cell's stress and the host's bulk modulus, each atom of Au would swell the crystal by 6.8 Å³, or 42% of a mean atom's volume. For the fixed cell's strain, 0.03 eV has been taken off its energy there. This state has no moments, and no run started with one on the solute.", "On Ta the Au would change the volume by −0.1 Å³, and has 4 Si at 2.67 Å and 7 Ta at 2.75 to 3.17 Å.", "No site between the atoms was calculated. Each cell was relaxed again after the Au had been pushed 0.3 Å off its place, so that no symmetry could hold it. That gained no more than 0.02 eV. A lower form may still have been missed. Zero-point motion and the entropy of vibrations are left out.", "The remaining notes are on the crystal's structure and ground state.", "Spin–orbit coupling takes the ground state's density of states at the Fermi level from 0.47 to 0.37 per eV per atom."]}, "run_times": {"this_property": ["Choice of a supercell: 4 s on 16 vCPUs (AMD EPYC).", "r²SCAN single point, 3 runs (6 atoms, 1,536 k-points): 10 to 14 s each on 4 vCPUs (AMD EPYC), summing to 37 s.", "r²SCAN single point, 4 runs (48 atoms): from 35 s (3×3×3 k-mesh, spin-polarised) to 68 s (192 k-points) on 16 vCPUs (AMD EPYC), summing to 3.5 min.", "r²SCAN relaxation in a fixed cell, 6 runs (48 atoms, 3×3×3 k-mesh): from 19 s (4 steps) to 63 s (6 steps) on 16 vCPUs (AMD EPYC), summing to 3.5 min.", "Together these used 1.9 vCPU-hours.", "Its runs, timed or not, include those on the perfect crystal, but not any shared ones behind its elements' energies and its competing phases."]}}